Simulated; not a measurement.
{"formula": "CoSe2", "space_group": "Pa-3", "property": "relaxed structure and ground state", "method": {"name": "MS2", "program": "VASP 6.6.1", "in_general": "The crystal is relaxed with density functional theory in VASP, a plane-wave PAW code, using MS2, a meta-GGA functional, with spin. DFT starts from a learned potential's guess (PET-MAD or PET-OMat) where that lies near the starting structure, and from the starting structure too where the guess goes far. A few collinear magnetic orders are tried wherever a moment survives, and the relaxation keeps the starting symmetry unless such an order lowers it. All this is at 0 K, for perfectly ordered crystals, without zero-point energy, spin–orbit coupling, a Hubbard U or long-range dispersion forces. VASP gives the energies, forces and stresses, and our own optimiser moves the atoms and the cell, with the stress corrected for the finite cutoff. In our tests, runs on one structure settled in states up to 0.17 eV per atom apart, and volumes were up to 8% too small.", "caveats": ["The ground state's runs didn't search the filling of the open d or f shell, so a state of lower energy, perhaps with a gap, may have been missed.", "In our tests on magnetic metals, MS2's runs in VASP on one structure settled in states up to 0.17 eV per atom apart."]}, "values": {"volume_Å3_per_atom": 16.66, "density_g_per_cm3": 7.21, "formation_energy_eV_per_atom": -0.388, "band_gap_eV": 0.0, "magnetic_order": "ferromagnetic", "net_spin_moment_μB_per_formula_unit": 1.0, "largest_atomic_spin_moment_μB": 1.03}, "structure": {"cell": {"a": 5.847}, "sites": [["Co", "4a", 0, 0, 0], ["Se", "8c", 0.3799, 0.3799, 0.3799]], "relaxed_in": "MS2", "starting_structure": "a measured one from the Crystallography Open Database", "before_relaxation": {"space_group": "Pa-3", "cell": {"a": 5.859}, "sites": [["Co", "4a", 0, 0, 0], ["Se", "8c", 0.3795, 0.3795, 0.3795]]}}, "measured": ["Measured at an unlisted temperature: a = 5.859 Å (Acta Chemica Scandinavica, 1969; COD 9012536). The relaxed volume is 0.6% smaller. In the measured cell, the relaxed fractional coordinates put every atom within 0.01 Å of its measured place."], "notes_on_the_results": {"notes": ["Relaxed CoSe₂: space group Pa-3, 12 atoms in the primitive cell, 16.66 Å³ per atom, 7.21 g/cm³", "Neighbours: Co has 6 Se at 2.43 Å [CoSe₆ octahedron, angles 85 to 95°]. Se has 3 Co at 2.43 Å and 1 Se at 2.43 Å.", "Formation energy: −0.388 eV per atom, from ferromagnetic fcc Co (space group Fm-3m, not its usual form) and trigonal Se (space group P3_121).", "Magnetism: ferromagnetic, with a net moment of 1.00 μB per formula unit (μ₀M = 0.233 T). The moments within atomic spheres, whose radii are about 0.4 of each atom's shortest bond and so grow with it, are Co 1.03, Se −0.03 μB.", "This is the lowest state found from 13 collinear starts. On the structure relaxed from parallel spins, rougher runs with fewer k-points give the states these energies in meV per Co, by the share of Co–Co pairs that are opposed: parallel, 0; 1/4 at 4.13 Å and half at 5.85 Å, +55; 1/3 at 4.13 Å and 1/3 at 5.85 Å, +69; half at 4.13 Å and 2/3 at 5.85 Å, +102. With each relaxed and with the full k-points, the best other state of short period (2/3 at 4.13 Å and none at 5.85 Å) lies 98 meV per Co higher. An order that turns over less often, as with two layers up and two down, or unevenly, as with one spin in four, lies closer to parallel spins, at +57 meV per Co with the full k-points, but isn't counted as the best other state. At least one more order whose period is longer than the shortest in its direction lies closer too, and isn't counted either. The list leaves out further states, from +106 up.", "The Co ions lie on a symmetry axis with their d level partly filled, and no run started from a Jahn–Teller distortion that alternates from ion to ion. So MS2 could have missed a gap that needs such a distortion, or an order of the orbitals or charges.", "Band gap (MS2): none, so it is a metal. The density of states at the Fermi level, averaged over about 0.1 eV, is 0.31 per eV per atom. Its spin polarisation is 95%, in favour of the majority spin. It isn't a half-metal: the minority spin has a gap of 1.27 eV, but the Fermi level lies 0.11 eV above it."]}, "run_times": {"this_calculation": ["VASP, MS2 single point, 5 runs (12 atoms, light settings): from 3.6 min (32 k-points, spin-polarised) to 21 min (128 k-points, spin-polarised) on 4 vCPUs, summing to 43 min.", "VASP, MS2 single point, 13 runs (spin-polarised): from 4.8 min (12 atoms, 250 k-points) to 41 min (24 atoms, 144 k-points) on 16 vCPUs, summing to 3.7 h.", "VASP, MS2 single point (48 atoms, 64 k-points, spin-polarised): 78 min on 32 vCPUs (AMD EPYC).", "The learned potential PET-OMat, finite-difference Hessian to precondition DFT's relaxation, 5 runs: from 7 s (24 atoms) to 14 s (48 atoms) on 4 vCPUs (AMD EPYC), summing to 55 s.", "VASP, MS2 relaxation, 3 runs (spin-polarised): from 11 min (12 atoms, 5×5×5 k-mesh, 3 steps) to 62 min (24 atoms, 48 k-points, 8 steps) on 16 vCPUs, summing to 94 min.", "VASP, MS2 relaxation, 2 runs (spin-polarised): 44 min (24 atoms, 144 k-points, 3 steps) and 3.3 h (48 atoms, 32 k-points, 5 steps) on 32 vCPUs (AMD EPYC).", "VASP, MS2 single point with band energies (12 atoms, 250 k-points, bands at 68 k-points, spin-polarised): 11 min on 16 vCPUs (AMD EPYC).", "Together these used 259 vCPU-hours."]}}